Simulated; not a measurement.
{"formula": "RbHTeOF4", "space_group": "C2/c", "property": "infrared spectrum", "method": {"name": "r²SCAN, from the harmonic vibrations at Γ and the Born charges", "program": "dft", "known_error": "In our tests of r²SCAN on 200 measured infrared and Raman lines of 41 crystals, half of the frequencies were within 1.6% and nine in ten within 7%, soft ones worst, but no intensity was compared with a measurement."}, "notes": ["By symmetry, the optical modes are 24Ag + 24Bg, seen in Raman spectra alone; and 23Au + 22Bu, seen in infrared spectra alone.", "Only a few kinds of bond are examined in naming a mode's motion, so it may also stretch others.", "The lines are at their harmonic, transverse frequencies. Stability away from Γ wasn't calculated. Intensities are areas, averaged over directions and for a mole of the formula as it's written. A relative one has the largest as 100, and is null where symmetry forbids the line. Brackets give the direction of the field that is absorbed. Only the main shares of the kinetic energy are given.", "Harmonic stretches of bonds to H lie several per cent above the real ones.", "The values leave out spin–orbit coupling.", "The remaining notes are on the crystal's structure and ground state.", "The gap of a halide in r²SCAN is typically 25 to 35% too narrow, by our tests."], "structure": {"cell": {"a": 15.815, "b": 4.864, "c": 13.723, "beta": 93.59}, "sites": [["Rb", "8f", 0.1499, 0.1062, 0.3694], ["H", "8f", 0.1814, 0.1399, 0.1274], ["Te", "8f", 0.0876, 0.4673, 0.6227], ["O", "8f", 0.1872, 0.3241, 0.1565], ["F", "8f", 0.0287, 0.1812, 0.1468], ["F", "8f", 0.1008, 0.3785, 0.7657], ["F", "8f", 0.1006, 0.3921, 0.9862], ["F", "8f", 0.1786, 0.1822, 0.5896]], "relaxed_in": "r²SCAN", "starting_structure": "a calculated one from the Materials Project"}, "values": {"infrared_active_lines": 45, "strongest_line_cm-1": 3391, "its_intensity_km_per_mol": 1695, "total_intensity_km_per_mol": 3618, "highest_polar_longitudinal_frequency_cm-1": 3433, "lines": [{"frequency_cm-1": 21, "symmetry": "Au (∥ b)", "relative_intensity": 0, "raman_active": false, "kinetic_energy": "Te 44%, Rb 26%, F 24%", "motion": "shifts HTeOF₄ groups"}, {"frequency_cm-1": 26, "symmetry": "Bg", "relative_intensity": null, "raman_active": true, "kinetic_energy": "F 37%, Te 34%, Rb 21%", "motion": "shifts HTeOF₄ groups"}, {"frequency_cm-1": 28, "symmetry": "Ag", "relative_intensity": null, "raman_active": true, "kinetic_energy": "Rb 40%, Te 35%, F 21%", "motion": "shifts HTeOF₄ groups"}, {"frequency_cm-1": 33, "symmetry": "Ag", "relative_intensity": null, "raman_active": true, "kinetic_energy": "Te 51%, F 26%, Rb 17%", "motion": "shifts HTeOF₄ groups"}, {"frequency_cm-1": 37, "symmetry": "Bu (⊥ b)", "relative_intensity": 0, "raman_active": false, "kinetic_energy": "Te 47%, F 44%", "motion": "shifts HTeOF₄ groups"}, {"frequency_cm-1": 40, "symmetry": "Bg", "relative_intensity": null, "raman_active": true, "kinetic_energy": "Te 46%, Rb 27%, F 23%", "motion": "shifts HTeOF₄ groups"}, {"frequency_cm-1": 44, "symmetry": "Ag", "relative_intensity": null, "raman_active": true, "kinetic_energy": "Te 40%, Rb 32%, F 21%", "motion": "shifts HTeOF₄ groups"}, {"frequency_cm-1": 47, "symmetry": "Bg", "relative_intensity": null, "raman_active": true, "kinetic_energy": "F 64%, Te 32%", "motion": "turns HTeOF₄ groups"}, {"frequency_cm-1": 52, "symmetry": "Bu (⊥ b)", "relative_intensity": 0, "raman_active": false, "kinetic_energy": "F 44%, Rb 40%"}, {"frequency_cm-1": 58, "symmetry": "Au (∥ b)", "relative_intensity": 0, "raman_active": false, "kinetic_energy": "F 45%, Te 36%", "motion": "shifts HTeOF₄ groups"}, {"frequency_cm-1": 58, "symmetry": "Bu (⊥ b)", "relative_intensity": 0, "raman_active": false, "kinetic_energy": "Rb 46%, F 39%"}, {"frequency_cm-1": 61, "symmetry": "Ag", "relative_intensity": null, "raman_active": true, "kinetic_energy": "F 61%, Rb 22%", "motion": "turns HTeOF₄ groups"}, {"frequency_cm-1": 62, "symmetry": "Bg", "relative_intensity": null, "raman_active": true, "kinetic_energy": "F 41%, Te 35%", "motion": "shifts HTeOF₄ groups"}, {"frequency_cm-1": 64, "symmetry": "Bg", "relative_intensity": null, "raman_active": true, "kinetic_energy": "Rb 74%"}, {"frequency_cm-1": 65, "symmetry": "Ag", "relative_intensity": null, "raman_active": true, "kinetic_energy": "F 39%, Rb 38%"}, {"frequency_cm-1": 67, "symmetry": "Au (∥ b)", "relative_intensity": 0, "raman_active": false, "kinetic_energy": "Rb 80%"}, {"frequency_cm-1": 71, "symmetry": "Au (∥ b)", "relative_intensity": 0, "raman_active": false, "kinetic_energy": "F 39%, Rb 32%, Te 28%"}, {"frequency_cm-1": 75, "symmetry": "Bg", "relative_intensity": null, "raman_active": true, "kinetic_energy": "Rb 77%, F 18%"}, {"frequency_cm-1": 76, "symmetry": "Bu (⊥ b)", "relative_intensity": 2, "raman_active": false, "kinetic_energy": "Rb 66%, F 21%"}, {"frequency_cm-1": 80, "symmetry": "Ag", "relative_intensity": null, "raman_active": true, "kinetic_energy": "Rb 65%, F 20%"}, {"frequency_cm-1": 84, "symmetry": "Au (∥ b)", "relative_intensity": 0, "raman_active": false, "kinetic_energy": "F 45%, Rb 40%"}, {"frequency_cm-1": 90, "symmetry": "Bg", "relative_intensity": null, "raman_active": true, "kinetic_energy": "F 70%, Rb 20%", "motion": "turns HTeOF₄ groups"}, {"frequency_cm-1": 94, "symmetry": "Bu (⊥ b)", "relative_intensity": 0, "raman_active": false, "kinetic_energy": "F 65%, Rb 20%"}, {"frequency_cm-1": 94, "symmetry": "Ag", "relative_intensity": null, "raman_active": true, "kinetic_energy": "Rb 49%, F 31%, Te 18%"}, {"frequency_cm-1": 94, "symmetry": "Au (∥ b)", "relative_intensity": 0, "raman_active": false, "kinetic_energy": "F 44%, Rb 42%"}, {"frequency_cm-1": 100, "symmetry": "Bu (⊥ b)", "relative_intensity": 1, "raman_active": false, "kinetic_energy": "Rb 52%, F 33%"}, {"frequency_cm-1": 103, "symmetry": "Bg", "relative_intensity": null, "raman_active": true, "kinetic_energy": "Rb 56%, F 28%"}, {"frequency_cm-1": 105, "symmetry": "Au (∥ b)", "relative_intensity": 0, "raman_active": false, "kinetic_energy": "F 57%, Rb 24%", "motion": "turns HTeOF₄ groups"}, {"frequency_cm-1": 107, "symmetry": "Ag", "relative_intensity": null, "raman_active": true, "kinetic_energy": "F 68%, Rb 20%", "motion": "turns HTeOF₄ groups"}, {"frequency_cm-1": 127, "symmetry": "Bg", "relative_intensity": null, "raman_active": true, "kinetic_energy": "F 74%, O 17%", "motion": "turns HTeOF₄ groups"}, {"frequency_cm-1": 128, "symmetry": "Bu (⊥ b)", "relative_intensity": 0, "raman_active": false, "kinetic_energy": "F 66%, O 21%", "motion": "turns HTeOF₄ groups"}, {"frequency_cm-1": 130, "symmetry": "Ag", "relative_intensity": null, "raman_active": true, "kinetic_energy": "F 71%, O 16%", "motion": "turns HTeOF₄ groups"}, {"frequency_cm-1": 133, "symmetry": "Au (∥ b)", "relative_intensity": 0, "raman_active": false, "kinetic_energy": "F 63%, O 19%", "motion": "turns HTeOF₄ groups"}, {"frequency_cm-1": 135, "symmetry": "Bg", "relative_intensity": null, "raman_active": true, "kinetic_energy": "F 79%", "motion": "bends HTeOF₄ groups"}, {"frequency_cm-1": 143, "symmetry": "Bu (⊥ b)", "relative_intensity": 0, "raman_active": false, "kinetic_energy": "F 85%", "motion": "bends HTeOF₄ groups"}, {"frequency_cm-1": 147, "symmetry": "Ag", "relative_intensity": null, "raman_active": true, "kinetic_energy": "F 86%", "motion": "bends HTeOF₄ groups"}, {"frequency_cm-1": 150, "symmetry": "Au (∥ b)", "relative_intensity": 0, "raman_active": false, "kinetic_energy": "F 89%", "motion": "bends HTeOF₄ groups"}, {"frequency_cm-1": 162, "symmetry": "Bu (⊥ b)", "relative_intensity": 0, "raman_active": false, "kinetic_energy": "F 89%", "motion": "bends HTeOF₄ groups"}, {"frequency_cm-1": 165, "symmetry": "Ag", "relative_intensity": null, "raman_active": true, "kinetic_energy": "F 90%", "motion": "bends HTeOF₄ groups"}, {"frequency_cm-1": 165, "symmetry": "Au (∥ b)", "relative_intensity": 0, "raman_active": false, "kinetic_energy": "F 91%", "motion": "bends HTeOF₄ groups"}, {"frequency_cm-1": 166, "symmetry": "Bg", "relative_intensity": null, "raman_active": true, "kinetic_energy": "F 87%", "motion": "bends HTeOF₄ groups"}, {"frequency_cm-1": 199, "symmetry": "Bg", "relative_intensity": null, "raman_active": true, "kinetic_energy": "F 94%", "motion": "bends HTeOF₄ groups"}, {"frequency_cm-1": 200, "symmetry": "Bu (⊥ b)", "relative_intensity": 0, "raman_active": false, "kinetic_energy": "F 94%", "motion": "bends HTeOF₄ groups"}, {"frequency_cm-1": 206, "symmetry": "Au (∥ b)", "relative_intensity": 0, "raman_active": false, "kinetic_energy": "F 93%", "motion": "bends HTeOF₄ groups"}, {"frequency_cm-1": 206, "symmetry": "Ag", "relative_intensity": null, "raman_active": true, "kinetic_energy": "F 93%", "motion": "bends HTeOF₄ groups"}, {"frequency_cm-1": 218, "symmetry": "Bg", "relative_intensity": null, "raman_active": true, "kinetic_energy": "F 94%", "motion": "bends HTeOF₄ groups"}, {"frequency_cm-1": 218, "symmetry": "Bu (⊥ b)", "relative_intensity": 0, "raman_active": false, "kinetic_energy": "F 95%", "motion": "bends HTeOF₄ groups"}, {"frequency_cm-1": 224, "symmetry": "Ag", "relative_intensity": null, "raman_active": true, "kinetic_energy": "F 96%", "motion": "bends HTeOF₄ groups"}, {"frequency_cm-1": 225, "symmetry": "Au (∥ b)", "relative_intensity": 0, "raman_active": false, "kinetic_energy": "F 97%", "motion": "bends HTeOF₄ groups"}, {"frequency_cm-1": 250, "symmetry": "Bu (⊥ b)", "relative_intensity": 2, "raman_active": false, "kinetic_energy": "F 72%, Te 27%", "motion": "bends HTeOF₄ groups"}, {"frequency_cm-1": 251, "symmetry": "Bg", "relative_intensity": null, "raman_active": true, "kinetic_energy": "F 74%, Te 25%", "motion": "bends HTeOF₄ groups"}, {"frequency_cm-1": 253, "symmetry": "Ag", "relative_intensity": null, "raman_active": true, "kinetic_energy": "F 72%, Te 25%", "motion": "bends HTeOF₄ groups"}, {"frequency_cm-1": 254, "symmetry": "Au (∥ b)", "relative_intensity": 9, "raman_active": false, "kinetic_energy": "F 70%, Te 27%", "motion": "bends HTeOF₄ groups"}, {"frequency_cm-1": 326, "symmetry": "Bu (⊥ b)", "relative_intensity": 3, "raman_active": false, "kinetic_energy": "O 57%, F 32%", "motion": "bends HTeOF₄ groups"}, {"frequency_cm-1": 327, "symmetry": "Au (∥ b)", "relative_intensity": 0, "raman_active": false, "kinetic_energy": "O 57%, F 35%", "motion": "bends HTeOF₄ groups"}, {"frequency_cm-1": 328, "symmetry": "Ag", "relative_intensity": null, "raman_active": true, "kinetic_energy": "O 56%, F 33%", "motion": "bends HTeOF₄ groups"}, {"frequency_cm-1": 332, "symmetry": "Bg", "relative_intensity": null, "raman_active": true, "kinetic_energy": "O 57%, F 37%", "motion": "bends HTeOF₄ groups"}, {"frequency_cm-1": 355, "symmetry": "Bu (⊥ b)", "relative_intensity": 8, "raman_active": false, "kinetic_energy": "F 61%, Te 25%", "motion": "stretches Te–F antisymmetrically"}, {"frequency_cm-1": 361, "symmetry": "Au (∥ b)", "relative_intensity": 10, "raman_active": false, "kinetic_energy": "F 57%, Te 23%, O 17%", "motion": "stretches Te–F antisymmetrically"}, {"frequency_cm-1": 370, "symmetry": "Bg", "relative_intensity": null, "raman_active": true, "kinetic_energy": "F 56%, Te 25%, O 16%", "motion": "stretches Te–F antisymmetrically"}, {"frequency_cm-1": 375, "symmetry": "Ag", "relative_intensity": null, "raman_active": true, "kinetic_energy": "O 39%, F 37%, Te 20%", "motion": "bends HTeOF₄ groups"}, {"frequency_cm-1": 384, "symmetry": "Au (∥ b)", "relative_intensity": 3, "raman_active": false, "kinetic_energy": "O 47%, F 47%", "motion": "bends HTeOF₄ groups"}, {"frequency_cm-1": 385, "symmetry": "Bu (⊥ b)", "relative_intensity": 3, "raman_active": false, "kinetic_energy": "O 46%, F 45%", "motion": "bends HTeOF₄ groups"}, {"frequency_cm-1": 387, "symmetry": "Ag", "relative_intensity": null, "raman_active": true, "kinetic_energy": "F 69%, O 23%", "motion": "stretches Te–F antisymmetrically"}, {"frequency_cm-1": 387, "symmetry": "Bg", "relative_intensity": null, "raman_active": true, "kinetic_energy": "O 48%, F 46%", "motion": "bends HTeOF₄ groups"}, {"frequency_cm-1": 407, "symmetry": "Bu (⊥ b)", "relative_intensity": 27, "raman_active": false, "kinetic_energy": "F 71%, Te 21%", "motion": "stretches Te–F antisymmetrically"}, {"frequency_cm-1": 426, "symmetry": "Ag", "relative_intensity": null, "raman_active": true, "kinetic_energy": "F 71%, Te 24%", "motion": "stretches Te–F antisymmetrically"}, {"frequency_cm-1": 446, "symmetry": "Bg", "relative_intensity": null, "raman_active": true, "kinetic_energy": "F 91%", "motion": "stretches Te–F antisymmetrically"}, {"frequency_cm-1": 450, "symmetry": "Au (∥ b)", "relative_intensity": 6, "raman_active": false, "kinetic_energy": "F 90%", "motion": "stretches Te–F antisymmetrically"}, {"frequency_cm-1": 462, "symmetry": "Ag", "relative_intensity": null, "raman_active": true, "kinetic_energy": "F 94%", "motion": "stretches Te–F antisymmetrically"}, {"frequency_cm-1": 467, "symmetry": "Bu (⊥ b)", "relative_intensity": 4, "raman_active": false, "kinetic_energy": "F 91%", "motion": "stretches Te–F antisymmetrically"}, {"frequency_cm-1": 471, "symmetry": "Bg", "relative_intensity": null, "raman_active": true, "kinetic_energy": "F 86%", "motion": "stretches Te–F"}, {"frequency_cm-1": 488, "symmetry": "Au (∥ b)", "relative_intensity": 4, "raman_active": false, "kinetic_energy": "F 90%", "motion": "stretches Te–F"}, {"frequency_cm-1": 488, "symmetry": "Ag", "relative_intensity": null, "raman_active": true, "kinetic_energy": "F 92%", "motion": "stretches Te–F"}, {"frequency_cm-1": 500, "symmetry": "Bu (⊥ b)", "relative_intensity": 0, "raman_active": false, "kinetic_energy": "F 95%", "motion": "stretches Te–F"}, {"frequency_cm-1": 500, "symmetry": "Au (∥ b)", "relative_intensity": 0, "raman_active": false, "kinetic_energy": "F 79%, Te 17%", "motion": "stretches Te–F antisymmetrically"}, {"frequency_cm-1": 504, "symmetry": "Bg", "relative_intensity": null, "raman_active": true, "kinetic_energy": "F 81%", "motion": "stretches Te–F"}, {"frequency_cm-1": 669, "symmetry": "Bu (⊥ b)", "relative_intensity": 5, "raman_active": false, "kinetic_energy": "O 80%", "motion": "stretches Te–O"}, {"frequency_cm-1": 673, "symmetry": "Au (∥ b)", "relative_intensity": 0, "raman_active": false, "kinetic_energy": "O 78%", "motion": "stretches Te–O"}, {"frequency_cm-1": 673, "symmetry": "Bg", "relative_intensity": null, "raman_active": true, "kinetic_energy": "O 81%", "motion": "stretches Te–O"}, {"frequency_cm-1": 676, "symmetry": "Ag", "relative_intensity": null, "raman_active": true, "kinetic_energy": "O 82%", "motion": "stretches Te–O"}, {"frequency_cm-1": 682, "symmetry": "Bu (⊥ b)", "relative_intensity": 8, "raman_active": false, "kinetic_energy": "H 93%", "motion": "bends HTeOF₄ groups"}, {"frequency_cm-1": 692, "symmetry": "Au (∥ b)", "relative_intensity": 2, "raman_active": false, "kinetic_energy": "H 89%", "motion": "bends HTeOF₄ groups"}, {"frequency_cm-1": 696, "symmetry": "Ag", "relative_intensity": null, "raman_active": true, "kinetic_energy": "H 95%", "motion": "bends HTeOF₄ groups"}, {"frequency_cm-1": 706, "symmetry": "Bg", "relative_intensity": null, "raman_active": true, "kinetic_energy": "H 92%", "motion": "bends HTeOF₄ groups"}, {"frequency_cm-1": 1170, "symmetry": "Ag", "relative_intensity": null, "raman_active": true, "kinetic_energy": "H 93%", "motion": "bends HTeOF₄ groups"}, {"frequency_cm-1": 1172, "symmetry": "Au (∥ b)", "relative_intensity": 1, "raman_active": false, "kinetic_energy": "H 93%", "motion": "bends HTeOF₄ groups"}, {"frequency_cm-1": 1173, "symmetry": "Bg", "relative_intensity": null, "raman_active": true, "kinetic_energy": "H 94%", "motion": "bends HTeOF₄ groups"}, {"frequency_cm-1": 1175, "symmetry": "Bu (⊥ b)", "relative_intensity": 5, "raman_active": false, "kinetic_energy": "H 94%", "motion": "bends HTeOF₄ groups"}, {"frequency_cm-1": 3390, "symmetry": "Bu (⊥ b)", "relative_intensity": 3, "raman_active": false, "kinetic_energy": "H 94%", "motion": "stretches O–H"}, {"frequency_cm-1": 3391, "symmetry": "Ag", "relative_intensity": null, "raman_active": true, "kinetic_energy": "H 94%", "motion": "stretches O–H"}, {"frequency_cm-1": 3391, "symmetry": "Au (∥ b)", "relative_intensity": 100, "raman_active": false, "kinetic_energy": "H 94%", "motion": "stretches O–H"}, {"frequency_cm-1": 3392, "symmetry": "Bg", "relative_intensity": null, "raman_active": true, "kinetic_energy": "H 94%", "motion": "stretches O–H"}]}, "ground_state": {"method": "r²SCAN", "program": "dft", "energy_above_hull_meV_per_atom": 0, "magnetic_order": "none"}, "notes_on_the_results": {"notes": ["The Born charges, as means over directions and each element's atoms, are 1.27 for Rb, 0.62 for H, 3.83 for Te, −1.17 for O and −1.14 for F. A line's dipole needn't follow from the mean Born charges, since their principal values run from 0.23 to 1.31 for H, from 2.79 to 4.40 for Te, from −1.73 to −0.79 for O and from −2.21 to −0.51 for F.", "The remaining notes are on the crystal's structure and ground state.", "The crystal's relaxation began in space group Cc with 32 atoms in the primitive cell, and ended within 0.03 Å of the higher symmetry of space group C2/c."]}, "run_times": {"this_property": ["r²SCAN DFPT Γ-point phonons, permittivity and Born charges with their ground state (32 atoms, 24 k-points, further k-points of its own for the field's response): 3.0 min on 16 vCPUs (Intel Xeon)."]}}